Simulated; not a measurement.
{"formula": "Ti2AlN", "space_group": "R-3m", "property": "surface energy and work function", "of": {"face": "(0 0 0 1)", "terminations": ["Ti, with N at 1.17 Å beneath it as cut", "Al, with Ti at 2.28 Å beneath it as cut"]}, "method": {"name": "r²SCAN on a slab", "program": "dft", "known_error": "In our r²SCAN tests, work functions were 0.2 eV too low on average and up to 0.7 (37 faces of 16 crystals), and five elements' mean surface energies within 21% of measurement; compounds' are untested."}, "notes": ["The surface stress is rough: in our test on one face of a metal, it went from 0.8 to 1.9 N/m with the mesh and the thickness.", "The cut breaks 39.2 Ti–Al (2.85 Å) bonds per nm², for the two new faces together.", "The slab's two sides differ, so its energy and stress are their means, and any pair of numbers is in the order of the terminations.", "The slab is bare and stoichiometric. A learned potential (PET-OMat) chose its cut and starting positions, from which r²SCAN relaxed it, with its middle held. A reconstruction may have been missed, and no other thickness was tried."], "caution": "The crystal's structure or ground state is in some doubt; see the notes after the results.", "structure": {"cell": {"a": 2.973, "c": 20.651}, "sites": [["Ti", "6c", 0, 0, 0.2231], ["Al", "3a", 0, 0, 0], ["N", "3b", 0, 0, 0.5]], "relaxed_in": "r²SCAN", "starting_structure": "a calculated one from the Alexandria database", "slab": {"atoms": 8, "thickness_A": 13.8, "surface_cell": {"a": 2.97, "b": 2.97, "gamma": 120.0}}}, "values": {"mean_surface_energy_J_per_m2": 2.1, "work_function_eV": [4.74, 4.01], "mean_tensile_surface_stress_averaged_over_directions_N_per_m": 1.5, "outer_atoms_move_out_from_slab_middle_A": [{"Ti": -0.03}, {"Al": -0.04}]}, "ground_state": {"method": "r²SCAN", "program": "dft", "energy_above_hull_meV_per_atom": 68, "magnetic_order": "none"}, "notes_on_the_results": {"notes": ["The remaining notes are on the crystal's structure and ground state.", "The crystal lies 68 meV per atom above another structure of this formula, one from the Materials Project in space group P6_3/mmc."]}, "run_times": {"this_property": ["The learned potential PET-OMat, first guess at the structure, which DFT may not use (4 atoms): 13 s on 4 vCPUs (AMD EPYC).", "The learned potential PET-OMat, screening and relaxations of candidate slabs, 3 runs (at most 112 atoms): from 21 s (1 face) to 90 s (13 faces) on 16 vCPUs, summing to 2.5 min.", "r²SCAN relaxation in a fixed cell, 3 runs (cell with vacuum, 5 steps): from 24 s (28 atoms, 65 k-points) to 72 s (24 atoms, 78 k-points) on 16 vCPUs (AMD EPYC), summing to 2.6 min.", "r²SCAN relaxation in a fixed cell (8 atoms, 169 k-points, cell with vacuum, 4 steps): 18 s on 4 vCPUs (AMD EPYC).", "r²SCAN single point, 4 runs: from 20 s (8 atoms, 1,976 k-points) to 72 s (48 atoms, 76 k-points, cell with vacuum) on 16 vCPUs (AMD EPYC), summing to 2.8 min.", "r²SCAN single point, 4 runs: from 16 s (4 atoms, 3,610 k-points) to 56 s (4 atoms, 4,408 k-points) on 4 vCPUs (AMD EPYC), summing to 2.0 min.", "Together these used 2.3 vCPU-hours.", "These runs were for 4 cuts of its faces together."]}}